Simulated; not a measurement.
{"formula": "Ga2SbTe4", "space_group": "P4/nnc", "property": "electric field gradients and quadrupole couplings", "method": {"name": "r²SCAN+rVV10", "program": "dft", "known_error": "In our tests on 74 crystals, 83 quadrupole couplings of various elements lay typically 10% from the measured ones, and within 25% four times in five, though small ones can be far off."}, "notes": ["The gradients are for atoms at rest. Vzz is the tensor's principal value of largest size. A coupling is the size of eQVzz/h, for the isotope's tabulated quadrupole moment Q (Stone, IAEA, INDC(NDS)-0833, 2021). A site's number counts its element's sites in the structure's order.", "Spin–orbit coupling is left out, which can move the gradients at and beside Sb and Te. In our tests it moved some heavy elements' by next to nothing, and Bi's in Bi₂Se₃ by over half.", "The remaining notes are on the crystal's structure and ground state.", "Without spin–orbit coupling, a narrow gap in r²SCAN+rVV10 of a compound of Sb, Te, Hg or Tl can be too wide as well as too narrow."], "values": {"sites": {"Ga1": {"Vzz_1e21_V_per_m2": 0.36, "asymmetry": 0.12, "isotope": "69Ga", "quadrupole_coupling_size_MHz": 1.48, "highest_NQR_line_MHz": 0.743}, "Ga2": {"Vzz_1e21_V_per_m2": -0.37, "asymmetry": 0.0, "isotope": "69Ga", "quadrupole_coupling_size_MHz": 1.53, "highest_NQR_line_MHz": 0.764}, "Sb": {"Vzz_1e21_V_per_m2": -21.5, "asymmetry": 0.0, "Vzz_axis": "along c (towards a neighbouring Sb)", "isotope": "121Sb", "quadrupole_coupling_size_MHz": 283, "highest_NQR_line_MHz": 84.9}, "Te": {"Vzz_1e21_V_per_m2": -18.5, "asymmetry": 0.46}}}, "structure": {"origin_choice": 2, "cell": {"a": 8.197, "c": 13.429}, "sites": [["Ga", "4c", 0.25, 0.75, 0.75], ["Ga", "4d", 0.25, 0.75, 0], ["Sb", "4e", 0.25, 0.25, 0.1361], ["Te", "16k", 0.0677, 0.5817, 0.126]], "relaxed_in": "r²SCAN+rVV10", "starting_structure": "a guess, made by putting other elements into another crystal's structure, and relaxing or resizing it with learned potentials"}, "ground_state": {"method": "r²SCAN+rVV10", "program": "dft", "energy_above_hull_meV_per_atom": 3, "magnetic_order": "none"}, "notes_on_the_results": {"notes": ["By Löwdin's projections, Sb's p orbital along the axis of Vzz holds 1.05 electrons, and the two across it 0.87 each on average. These counts move charge from anions to cations, so they compare only between sites with like neighbours, and to about 0.03 electron. In our tests an imbalance of under 0.2 electron followed the gradient poorly."]}, "run_times": {"this_property": ["r²SCAN+rVV10 single point with electric field gradients (28 atoms, 75 k-points): 32 s on 16 vCPUs (Intel Xeon).", "r²SCAN+rVV10 single point (28 atoms, 75 k-points): 24 s on 16 vCPUs (AMD EPYC).", "Together these used 15 vCPU-minutes."]}}